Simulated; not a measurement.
{"formula": "Na3CoCr3O8", "space_group": "R-3m", "property": "magnetic ground state among collinear orders", "method": {"name": "r²SCAN+U (U = 2.3 eV on Co and 1 eV on Cr)", "program": "dft", "known_error": "On oxides and halides with a U in our tests, it told rightly whether a magnet has a net moment or is an antiferromagnet in 158 of 184, missed measured ordered moments by 0.3 μB on average, and gave an order to 10 of 11 that really have none. Its competing phases and elements may have used any of our builds. Put on one zero, their energies agreed within 0.13 meV per atom in nine of ten, but about one magnetic run in fifty ended in another state."}, "notes": ["The moments are spins alone, and a site's is that within a sphere whose radius is about 0.4 of its atom's shortest bond.", "A label such as O2 counts that element's sites, in the structure's order.", "In our tests on oxides, the gap in r²SCAN with a U missed measured ones by 0.5 eV on average, and was about as often too wide as too narrow."], "caution": "Some of these results are doubtful; see the notes after them.", "structure": {"cell": {"a": 5.857, "c": 16.083}, "sites": [["Na", "9d", 0.5, 0, 0.5], ["Co", "3a", 0, 0, 0], ["Cr", "9e", 0.5, 0, 0], ["O", "6c", 0, 0, 0.2672], ["O", "18h", 0.1604, 0.8396, 0.0625]], "relaxed_in": "r²SCAN+U (U = 2.3 eV on Co and 1 eV on Cr)", "starting_structure": "a calculated one from the Alexandria database"}, "values": {"magnetic_order": "antiferromagnetic", "kind_of_order_is_decided_in_this_method": true, "net_moment_μB_per_formula_unit": 0.0, "site_moments_μB": {"Co": [1.26, -1.26], "Cr": [2.4, -2.4], "O2": [0.04, -0.04]}, "list_of_orders": [{"order": "the ground state's order (spins opposed in 1/3 of the Co–Cr pairs at 2.94 Å, 2/3 of the Cr–Cr pairs at 2.94 Å, 2/3 of the Co–Cr pairs at 5.09 Å and 2/3 at 5.61 Å)", "energy_meV_per_magnetic_atom": -2.5}, {"order": "parallel spins", "energy_meV_per_magnetic_atom": 0}, {"order": "spins opposed in none of the Co–Cr pairs at 2.94 Å, none of the Cr–Cr pairs at 2.94 Å, none of the Co–Cr pairs at 5.09 Å and all at 5.61 Å", "energy_meV_per_magnetic_atom": 0.4}, {"order": "spins opposed in all of the Co–Cr pairs at 2.94 Å, none of the Cr–Cr pairs at 2.94 Å, all of the Co–Cr pairs at 5.09 Å and none at 5.61 Å (0.7 μB on Co)", "energy_meV_per_magnetic_atom": 32}]}, "ground_state": {"method": "r²SCAN+U", "program": "dft", "energy_above_hull_meV_per_atom": 52}, "notes_on_the_results": {"notes": ["By their coarse meshes of k-points, the list's energies can be several meV off.", "Spins are opposed in 1/3 of the Co–Cr pairs at 2.93 Å and in 2/3 of the Cr–Cr pairs at 2.93 Å.", "This is the lowest state found from 16 collinear starts. The list's distances and energies, per Co or Cr atom, are from rougher runs with fewer k-points, on the structure relaxed from parallel spins. With the two compared states relaxed and with the full k-points, this state lies 6.8 meV per Co or Cr atom below parallel spins. The list leaves out further states, from +1.8 up.", "In its magnetic order, a distortion shifts atoms by up to 0.01 Å, which is averaged out in the structure that is given.", "The electrons with a U may settle in several states, and this is the lowest that a search found in this cell. A run that starts from free atoms' orbitals, with high parallel spins, ends instead in a metal. That lies 60 meV per atom above the lowest state that a search of the orbitals finds, with both on a starting guess that a learned potential had relaxed and DFT hadn't."]}}